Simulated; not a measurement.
{"formula": "LaY7O12", "space_group": "C2/c", "property": "point defect", "of": {"defect": "N on O's site", "site": ["O", "8f", 0.1067, 0.1333, 0.7555]}, "method": {"name": "r²SCAN supercell at one k-point, searched from several starting structures in PBEsol, relaxed in VASP, given its energies by single points in our DFT code, corrected for its size, and set against HSE06's band edges", "program": "VASP 6.6.1 for the supercells' structures, with our DFT code for their energies, our DFT code for the band edges and the permittivity, and pydefect 0.10.1 for the correction", "known_error": "Twenty-four acceptors' levels were 0.26 eV from measured ones on average, and mostly too deep; formation energies were 0.5 eV off for Schottky and Frenkel pairs, nearly all in halides, and a like calculation of neutral oxygen vacancies was 0.8 eV off. All those tests but the oxygen vacancies' had VASP's energies for the supercells, and not our DFT code's. The cells weren't relaxed again in our DFT code, which would usually change the energies only slightly. A capture's relaxation and emission peak are more sensitive to that."}, "notes": ["The remaining notes are on the crystal's structure and ground state.", "The gap in r²SCAN is typically 20 to 30% too narrow, by our tests."], "caution": "Some of these results are doubtful; see the notes after them.", "values": {"host_band_gap_eV": 5.57, "stable_charges": null, "transition_levels": [{"charges": "+3/+2", "above_valence_band_eV": null, "below_conduction_band_eV": null}, {"charges": "+2/+1", "above_valence_band_eV": null, "below_conduction_band_eV": null}, {"charges": "+1/0", "above_valence_band_eV": null, "below_conduction_band_eV": null}, {"charges": "0/-1", "above_valence_band_eV": 2.4, "below_conduction_band_eV": 3.16}], "formation_energy_with_fermi_level_at_valence_band_top_eV": {"+3": null, "+2": null, "+1": null, "0": 2.08, "-1": 4.49}, "formation_energy_with_fermi_level_in_mid_gap_eV": 1.7, "growth_for_these_energies": {"favours_the_defect": "most", "chemical_potentials_from_elements_at_0_K_eV": {"N": -1.03, "O": -4.53}, "in_equilibrium_with": ["the phases into which the crystal would decompose, in its place", "N₂ gas at 1000 K and 1 bar", "solid La₂O₃ from the Materials Project", "solid YN from the Materials Project"]}, "unpaired_electrons": {"+3": null, "+2": null, "+1": 0, "0": 1, "-1": 0}, "capture_of_a_carrier": {"charge_before": 0, "captures": "electron", "zero_phonon_line_eV": 3.16, "relaxation_energy_eV": 0.99, "mean_phonon_energy_meV": 50, "huang_rhys_factor": null, "classical_barrier_to_nonradiative_capture_eV": null, "emission_peak_if_radiative_eV": 2.17, "emission_width_at_300_K_eV": 0.61}}, "structure": {"cell": {"a": 15.083, "b": 10.706, "c": 10.697, "beta": 134.75}, "sites": [["La", "4a", 0, 0, 0], ["Y", "4b", 0, 0.5, 0], ["Y", "4e", 0, 0.2235, 0.25], ["Y", "4e", 0, 0.7151, 0.25], ["Y", "8f", 0.2194, 0.2513, 0.721], ["Y", "8f", 0.2463, 0.4982, 0.5269], ["O", "8f", 0.0967, 0.3718, 0.4577], ["O", "8f", 0.1067, 0.1333, 0.7555], ["O", "8f", 0.1278, 0.3584, 0.0296], ["O", "8f", 0.1333, 0.1453, 0.2381], ["O", "8f", 0.1407, 0.404, 0.7699], ["O", "8f", 0.1463, 0.107, 0.5146]], "relaxed_in": "r²SCAN", "starting_structure": "an ordered model of a disordered alloy, made by putting other elements into a structure from the Materials Project or the Crystallography Open Database and relaxing it with the learned potential PET-OMat"}, "ground_state": {"method": "r²SCAN", "program": "our DFT code", "energy_above_hull_meV_per_atom": 13, "magnetic_order": "none"}, "notes_on_the_results": {"notes": ["Charges from +3 to −1 were calculated, in a supercell of 80 atoms whose images lie 10.7 Å apart. There, at one mean-value k-point, away from Γ, VASP relaxed 17 defect structures with PBEsol, and then, with r²SCAN, the best at each charge that the defect held. A relaxation stops, often at its first step in the second functional, once it is predicted to gain under 4 meV more in the first or 8 meV in the second, and that gain is counted. One that runs out of steps may have up to 50 meV left. The size correction (after Kumagai and Oba) uses a static permittivity of 13.7 to 13.8 by axis. Of three sites it is on the one that is lowest at a charge of −1, by 0.01 and 0.04 eV in PBEsol. Its other charges were started only there, and on another site its levels may differ. Of the six sites that O has, only three were calculated.", "Aligned by the mean electrostatic potential, HSE06's valence-band top lies 0.72 eV below r²SCAN's, and its conduction-band bottom 0.23 eV above r²SCAN's, whose gap is 4.61 eV with the supercell's settings. Unless it is said below, a deep level stays put while those edges move, so its depth changes by that edge's shift.", "The formation energies and levels are from single points in our DFT code with r²SCAN, at the same k-point, on the structures that VASP relaxed: the perfect cell's and the defect's at charges of +3, +2, +1, 0 and −1. The elements' energies are our DFT code's too, as the chemical potentials are. The structures, the spins, the orbitals that decide which states count and the relaxation that follows a capture are VASP's. So are r²SCAN's own gap and band edges above.", "At a charge of −1, it has 3 Y at 2.22 to 2.31 Å and 1 La at 2.35 Å, where O had 3 Y at 2.26 to 2.35 Å and 1 La at 2.43 Å. At a charge of 0, with one unpaired electron and 73% of the atoms' spin on one N, it has 3 Y at 2.33 to 2.42 Å and 1 La at 2.42 Å, where O had 3 Y at 2.26 to 2.35 Å and 1 La at 2.43 Å. At a charge of +2, with one unpaired electron and 87% of the atoms' spin on one N and one O, it has 1 O at 1.38 Å and 1 Y at 2.32 Å, where O had 3 Y at 2.26 to 2.35 Å and 1 La at 2.43 Å (of which 1 La is now 2.67 Å away and 2 Y are now 2.55 to 3.42 Å away), and lies 1.0 Å off the site, and one O atom has moved 0.9 Å towards the defect's site. At a charge of +3, with two unpaired electrons and 87% of the atoms' spin on one N and one O, it has 1 O at 1.27 Å and 1 Y at 2.46 Å, where O had 3 Y at 2.26 to 2.35 Å and 1 La at 2.43 Å (of which 1 La is now 2.80 Å away and 2 Y are now 2.71 to 3.60 Å away), and lies 1.1 Å off the site, and one O atom has moved 0.9 Å towards the defect's site.", "At a charge of +1 it or the atoms near it can rearrange, but the best such structure that was found misses being stable by 0.51 eV where it comes nearest: it has 1 O at 1.61 Å and 2 Y at 2.23 to 2.34 Å, where O had 3 Y at 2.26 to 2.35 Å and 1 La at 2.43 Å (of which 1 La is now 2.76 Å away and 1 Y is now 2.51 Å away), and lies 0.6 Å off the site, and one O atom has moved 0.8 Å towards the defect's site.", "These energies put the crystal 13 meV per atom above its competing phases of other formulas, which is within the functional's error, so it is taken as level with them, which narrows the chemical potentials' range or fixes them.", "At a charge of 0 the defect can capture an electron from the conduction-band bottom, which frees 3.16 eV. The atoms then move, by 2.2 amu^½ Å in mass-weighted distance, and give 0.99 eV to phonons, so the emission peaks at 2.17 eV. Of that relaxation, 0.34 eV is the correction for the cell's size, mostly for the ions' polarisation beyond it. The motion and its forces are only those within the cell. By the forces that set off that motion, the phonons' mean energy is 50 meV. That makes the band 0.53 eV wide at half its height in the cold, and 0.61 eV at 300 K. The classical barrier to capture and the Huang–Rhys factor are too sensitive to the small forces that were left on the initial structure to be given. Any error in HSE06's gap passes into these energies. Stiff modes rule the phonons' mean energy, so a Huang–Rhys factor made from it would be a lower bound. In our tests in GaN, this method's emission peaks were 0.15 to 0.9 eV too low.", "Much of the conduction-band bottom lies on La, whose 4f levels r²SCAN misplaces, so the defect's levels are less sure than usual.", "The closed shell at a charge of +1 came out unstable beside a stable open one, from whose structure it wasn't started. So a lower form or spin of it may have been missed, and its energy and levels aren't settled.", "These numbers aren't settled, and are only for information. With the Fermi level at the valence-band top, the formation energy came out at 0.93 eV at a charge of +1.", "N₂ and O₂ are taken as no richer than at 1000 K and 1 bar, and all else is at 0 K. With the Fermi level near enough to the valence-band top, or less than 1.08 eV below the conduction-band bottom, its energy is below zero, so it would form until it had pushed the Fermi level back.", "No charge more positive than +3 was calculated, though it may reach one, so a level may be missing, and the formation energy too high. Each charge's spin was chosen in PBEsol, at a k-point that splits degenerate levels, so a higher one may be the true one. Only the nearest neighbours are listed, so longer bonds may be left out. HSE06 often makes so wide a gap too narrow, by a few tenths of an eV or, in the widest, by over 2 eV, so levels may lie further from one edge or both than is given, and one just inside the true gap may be missed. The edges' error also passes into the formation energies of charged states, and of those with a shallow or localised carrier.", "With two or more holes, this defect may have a lower structure than the search found, since the atoms around it can then bond or move in more ways than were tried. So the values that this is likeliest to change aren't given, and the others are for the structures that were found."]}, "run_times": {"this_property": ["Our DFT code, r²SCAN single point (40 atoms, 24 k-points): 9 s on 16 vCPUs (AMD EPYC).", "Our DFT code, r²SCAN single point, 6 runs (80 atoms, 1 k-point): from 42 s to 3.0 min (spin-polarised, charged cell) on 4 vCPUs (Intel Xeon), summing to 10 min.", "Our DFT code, HSE06 single point with band energies (40 atoms, 2×2×2 k-mesh, bands at 3 k-points): 4.6 min on 16 vCPUs (AMD EPYC).", "Our DFT code, r²SCAN single point with band energies (40 atoms, 32 k-points, bands at 4 k-points): 17 s on 16 vCPUs (AMD EPYC).", "Our DFT code, r²SCAN DFPT Γ-point phonons, permittivity and Born charges with their ground state (40 atoms, 24 k-points, further k-points of its own for the field's response): 3.0 min on 16 vCPUs (AMD EPYC).", "pydefect, finite-size charge corrections, 20 runs: 2 to 3 s each on 4 vCPUs, summing to 50 s.", "Its runs, timed or not, include those on the perfect crystal, and any on an element, but not those behind its hull of competing phases."]}}